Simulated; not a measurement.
{"formula": "K3PuBr7", "space_group": "Cm", "property": "relaxed structure and formation energy", "method": {"name": "r²SCAN+rVV10", "program": "dft", "known_error": "On compounds of Pa to Cm in our tests, with or without rVV10, it missed over 50 measured formation enthalpies by 0.07 to 0.08 eV per atom and 147 volumes by 2.2% on average."}, "notes": ["A learned potential took the relaxation's first steps, and DFT finished it. No distortion of lower symmetry was looked for, except any that an order of spins or orbitals brings, so the crystal may be unstable against one.", "The values with spin–orbit coupling rest on a further run, with no atom moved and the spins started along c. All the others leave it out. With Pa to Cm we haven't tested the coupling's effect on the formation energy against measurement, and it can differ much between functionals and between programs.", "The hull is built from a list of measured and predicted phases of these elements, in the same method. Most of those were relaxed by a learned potential and then loosely by DFT, which in a few left the potential's cell as it was.", "In our tests the cohesive energies of Th to Cm missed by up to 1 eV per atom.", "The density takes Pu's mass number as 244.", "A label such as K1 counts that element's sites, in the structure's order.", "The formation energy is relative to bcc K, distorted δ-Pu (not its usual form, antiferromagnetic in r²SCAN+rVV10, unlike the real metal) and solid Br₂.", "Our list of phases has no other structure of this formula, so none was compared.", "A partly filled 5f shell has several states in r²SCAN, and a calculation can end in one that is up to 0.1 eV per atom above the lowest, with another gap and another ranking of the magnetic orders.", "The moments on plutonium are the spins alone, without the orbital moment, which opposes the spin and is usually as large or larger. The real moments on plutonium, and their order, may be quite different, or they may vanish.", "Plutonium has no stable isotope, so this crystal is radioactive.", "Its two gaps alone don't show whether spin–orbit coupling has inverted the bands.", "r²SCAN+rVV10 can choose the wrong magnetic order, or give one to a crystal that really has none."], "caution": "Some of these results are doubtful; see the notes after them.", "values": {"formation_energy_eV_per_atom": -1.781, "energy_above_hull_meV_per_atom": 63, "cohesive_energy_eV_per_atom": 3.31, "band_gap_eV": 0.34, "gap_is_direct": false, "least_direct_gap_eV": 0.43, "density_g_per_cm3": 3.95, "volume_Å3_per_atom": 35.21, "magnetic_order": "ferromagnetic", "kind_of_order_is_decided_in_this_method": false, "net_moment_μB_per_formula_unit": 4.0, "formation_energy_with_spin_orbit_eV_per_atom": -1.79, "band_gap_with_spin_orbit_eV": 0.46, "dimensions_of_bonding": 3, "is_polar": true, "nearest_neighbours_Å": {"Pu–Br": 2.76, "K–Br": 3.05}, "neighbours": {"K1": "9 Br (3 at 3.25 to 3.36 and 6 at 3.94 to 4.17 Å) [3 more Br at 4.33 to 4.34 Å]", "K2": "7 Br at 3.05 to 3.55 Å [distorted KBr₇ pentagonal bipyramid]", "Pu": "6 Br (4 at 2.76, 1 at 2.77 and 1 at 2.79 Å) [PuBr₆ octahedron]", "Br1 and Br2": "1 Pu at 2.77 to 2.79 Å and 3 K at 3.28 to 3.36 Å", "Br3": "3 K (2 at 3.05 and 1 at 3.25 Å)", "Br4": "1 Pu at 2.76 Å and 2 K at 3.23 and 3.53 Å", "Br5": "1 Pu at 2.76 Å and 4 K at 3.26 to 4.07 Å"}, "lowest_mixture_of_other_formulas": [{"formula": "K2PuBr6", "space_group": "P2_1/c", "share_of_atoms": 0.818, "formation_energy_eV_per_atom": -1.814, "structure_is_from": "Alexandria"}, {"formula": "KBr", "space_group": "Fm-3m", "share_of_atoms": 0.182, "formation_energy_eV_per_atom": -1.979, "structure_is_from": "the Materials Project"}], "energy_above_that_mixture_meV_per_atom": 63}, "structure": {"cell": {"a": 9.405, "b": 11.156, "c": 7.589, "beta": 103.33}, "sites": [["K", "2a", 0, 0, 0], ["K", "4b", -0.0081, 0.2718, 0.5324], ["Pu", "2a", 0.4916, 0, 0.0359], ["Br", "2a", 0.3264, 0, 0.2974], ["Br", "2a", 0.6501, 0, 0.7709], ["Br", "2a", 0.9797, 0, 0.5662], ["Br", "4b", 0.1709, 0.3246, 0.225], ["Br", "4b", 0.3136, 0.176, 0.8451]], "relaxed_in": "r²SCAN+rVV10", "before_relaxation": {"source": "a calculated one from the Alexandria database", "space_group": "Cm", "cell": {"a": 11.272, "b": 10.651, "c": 8.266, "beta": 115.42}, "sites": [["K", "2a", 0, 0, 0], ["K", "4b", 0.0058, 0.2786, 0.5365], ["Pu", "2a", 0.496, 0, 0.0301], ["Br", "2a", 0.3412, 0, 0.2206], ["Br", "2a", 0.6588, 0, 0.8515], ["Br", "2a", 0.976, 0, 0.6097], ["Br", "4b", 0.1447, 0.3082, 0.2512], ["Br", "4b", 0.3449, 0.1846, 0.8004]]}}, "notes_on_the_results": {"notes": ["Another state ties with parallel spins, which are shown by convention.", "The crystal's relaxation moved far from the starting structure.", "The magnetic order is undecided, since the lowest states are too close to rank with confidence. The spins lie 7.3 Å or more apart and hardly couple, so they would be paramagnetic at all but the lowest temperatures.", "The band gap is indirect, from Γ to the zone-boundary point k = (0, 0, 0.5). Both edges of the gap belong to the majority spin. The least direct gap within one spin lies at a point near k = (0.13, 0, −0.2). r²SCAN puts the filled 5f levels of plutonium too high and the empty ones too low, so the real gap may be much wider than r²SCAN's, as it was by 1.5 to 2 eV in our tests of three dioxides. Here k is in the reciprocal axes of the conventional cell."]}, "run_times": {"relaxation_and_ground_state": ["The learned potential PET-OMat, first guess at the structure, which DFT may not use (11 atoms): 9 s on 4 vCPUs (Intel Xeon).", "r²SCAN+rVV10 single point (11 atoms, 24 k-points, spin-polarised): 2.8 min on 4 vCPUs (Intel Xeon).", "r²SCAN+rVV10 single point, 14 runs (spin-polarised): from 30 s (11 atoms, 48 k-points, light settings) to 2.2 min (22 atoms, 36 k-points, light settings) on 16 vCPUs, summing to 13 min.", "r²SCAN+rVV10 relaxation, 5 runs (spin-polarised): from 1.7 min (11 atoms, 120 k-points, 2 steps) to 13 min (11 atoms, 45 k-points, 28 steps) on 16 vCPUs (Intel Xeon), summing to 27 min.", "r²SCAN+rVV10 single point with band energies, 4 runs (11 atoms, spin-polarised): from 58 s (36 k-points, bands at 17 k-points) to 1.9 min (120 k-points, bands at 113 k-points) on 16 vCPUs (Intel Xeon), summing to 5.8 min.", "r²SCAN+rVV10+SOC single point with band energies, 2 runs (11 atoms, 36 k-points): 2.5 min (bands at 17 k-points) and 8.9 min (with a search for the band edges over many further k-points) on 16 vCPUs (Intel Xeon).", "Together these used 16 vCPU-hours."]}}